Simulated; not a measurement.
{"formula": "CrGeON", "space_group": "P4/nmm", "property": "magnetic ground state among collinear orders", "method": {"name": "r²SCAN+rVV10", "program": "dft", "known_error": "On metals of V to Ni other than oxides and halides in our tests, it told rightly whether a magnet has a net moment or is an antiferromagnet in 82 of 96, made strong magnets' net moments 14% too large on average, and gave moments to 13 of 22 that have no magnetic order. Its competing phases and elements may have used any of our builds. Put on one zero, their energies agreed within 0.13 meV per atom in nine of ten, but about one magnetic run in fifty ended in another state."}, "notes": ["The moments are spins alone, and a site's is that within a sphere whose radius is about 0.4 of its atom's shortest bond.", "Plain r²SCAN's moments in the antiferromagnetic metals that we tested were about right where the measured ones are large, but 1 to 2 μB too high where those are about 2 μB or less. Plain r²SCAN also gives moments, small or large, to many metals that have no magnetic order."], "caution": "Some of these results are doubtful; see the notes after them.", "values": {"magnetic_order": "antiferromagnetic", "kind_of_order_is_decided_in_this_method": false, "net_moment_μB_per_formula_unit": 0.0, "site_moments_μB": {"Cr": [1.94, -1.94], "N": [0.21, -0.21]}, "list_of_orders": [{"order": "the ground state's order (spins opposed in none of the Cr–Cr pairs at 2.56 Å, none at 3.62 Å and all at 7.96 Å)", "energy_meV_per_magnetic_atom": -0.7}, {"order": "spins opposed in none of the Cr–Cr pairs at 2.56 Å, none at 3.62 Å and half at 7.96 Å", "energy_meV_per_magnetic_atom": -0.3}, {"order": "parallel spins", "energy_meV_per_magnetic_atom": 0}, {"order": "spins opposed in 1/4 of the Cr–Cr pairs at 2.56 Å, half at 3.62 Å and all at 7.96 Å", "energy_meV_per_magnetic_atom": 87}, {"order": "spins opposed in all of the Cr–Cr pairs at 2.56 Å, none at 3.62 Å and none at 7.96 Å", "energy_meV_per_magnetic_atom": 154}]}, "structure": {"origin_choice": 2, "cell": {"a": 3.621, "c": 7.943}, "sites": [["Cr", "2a", 0.75, 0.25, 0], ["Ge", "2c", 0.25, 0.25, 0.373], ["O", "2b", 0.75, 0.25, 0.5], ["N", "2c", 0.25, 0.25, 0.9169]], "relaxed_in": "r²SCAN+rVV10", "starting_structure": "a calculated one from the Open Quantum Materials Database"}, "ground_state": {"method": "r²SCAN+rVV10", "program": "dft", "energy_above_hull_meV_per_atom": 576}, "notes_on_the_results": {"notes": ["By their coarse meshes of k-points, the list's energies can be several meV off.", "The magnetic order is undecided, since the lowest states are too close to rank with confidence. One of them has a net moment of 2.3 μB per formula unit, and the values are for another. Spins are parallel out to 7.68 Å, and opposed in all of the Cr–Cr pairs at 7.94 Å and in none at 8.10 Å. The spins form alternating (001) layers, 7.9 Å apart.", "This is the lowest state found from 17 collinear starts. The list's distances and energies, per Cr, are from rougher runs with fewer k-points, on the structure relaxed from parallel spins. With the two compared states relaxed and with the full k-points, this state lies 0.6 meV per Cr below parallel spins. The list leaves out further states, from +120 up.", "The ground state's bands, in r²SCAN+rVV10, touch or overlap only slightly, and that functional can close a real gap."]}}